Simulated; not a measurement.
{"formula": "ScTi2Ga4", "space_group": "I4/mmm", "property": "barrier to an atom's migration", "of": {"atom": "Ga", "mechanism": "vacancy", "path": "the easiest that leads in all three directions"}, "method": {"name": "r²SCAN in a supercell, on paths from nudged elastic bands in the learned potential PET-OMat", "program": "The DFT code, with UPET 0.3.1 and ASE 3.30 for the paths", "known_error": "For vacancies in eight pure metals in our tests, plain r²SCAN missed measured barriers by 0.12 eV on average."}, "notes": ["The barrier is the least energy, above the lowest form of one isolated vacancy, at which the hops that were found join into one network in three directions. The energy to make the vacancy, its binding to other defects, and zero-point motion are left out.", "The supercell has 56 atoms and repeats every 10.8 Å, with the crystal's lattice held. The vacancy is neutral, since the crystal is a metal.", "The potential's own figures and the size corrections come from structures that the learned potential PET-OMat relaxed and DFT didn't. The potential was trained on PBE.", "Each energy has its own size correction, for the strain between the defect and its periodic copies, which the potential finds in a cell of 224 atoms.", "PET-OMat takes no spins as input, and learned mostly from parallel ones.", "The search follows a limited number of forms and hops, and can miss a lower path.", "Fixed settings of the search for hops, unless a run says otherwise: BFGS relaxes the defect's forms to 0.015 eV/Å or for 150 steps, whichever comes first. Each hop is first relaxed halfway along, in up to 5 of the roomiest ways past the atoms in between. Only hops that may bear on a barrier, and a few more, get a band, by one of those ways. Another way gets one only if its middle lies below that band's top, so a lower way can be missed. A band starts with 5 to 9 images between its ends, and has springs of 1 eV/Å² and the improved tangent. FIRE moves it to 0.3 eV/Å or for 25 steps, and then, with its top image climbing and looser limits for the others, to 0.04 eV/Å or for 80 steps. A band that passes a resting place is split there. A top image that hasn't settled is then moved on its own, by BFGS. A hop is given up if its ends relax to other places, if over 0.12 eV/Å is left on its top image, or if an atom jumps over 2.2 Å between images. In a larger cell BFGS relaxes each form and saddle to 0.01 eV/Å or for 110 steps, with a saddle kept from moving along its unstable mode, or along its band if none is found. It counts as lost there if its fastest atom's distance to one of its 4 nearest neighbours changes by over 0.3 Å. Any band still running 120 minutes into the search is stopped, and so is any relaxation at 180 minutes.", "Fixed settings of the denser bands in PET-OMat: up to 12 hops that still have no saddle, and may decide the easiest path or the barrier that was asked for, get such bands from two starts, and keep the lower. Those have 7 to 35 images between their ends, whatever number the run has set, and springs of 5 eV/Å². FIRE moves them whole for up to 250 steps, and only then do their top images climb, by BFGS. They are given up 220 minutes into the search, and in this potential the search's other two limits on time are 180 minutes longer than usual.", "Fixed settings of DFT's correction of a hop: it takes up to 10 quasi-Newton steps, which start from the potential's force constants and move no atom over 0.2 Å. They end once the next is predicted to change the energy by under 0.02 eV, or 0.06 after the last that is allowed, and that change is added. A saddle whose first forces reach 0.15 eV/Å (rms) is also tested by a step off it, if any step is left.", "The remaining notes are on the crystal's structure and ground state.", "r²SCAN can give a metal moments that are too large, or that the real one lacks, and can choose the wrong order."], "caution": "Some of these results are doubtful; see the notes after them.", "values": {"barrier_in_all_three_directions_eV": 0.81, "hops_calculated_in_DFT": [{"between": "two Ga sites", "length_Å": 2.91, "saddle_above_the_lowest_form_eV": 0.81}], "neighbours_of_the_moving_atom": {"at_the_limiting_saddle": "2 Ti at 2.56 Å and 2 Sc at 2.80 Å", "nearest_other_atom_there": "Ga at 3.12 Å", "nearest_Ti_there_had_they_not_moved": "2.31 Å", "nearest_Ti_when_it_is_on_its_lattice_site": "4 at 2.73 Å"}, "size_correction_in_the_barrier_eV": 0.07, "by_the_learned_potential_alone": {"barrier_in_all_three_directions_eV": 0.72, "energies_along_the_limiting_hop_without_size_correction_eV": [0.0, 0.2, 0.48, 0.65, 0.49, 0.2, 0.0], "limiting_hop_bows_by_Å": 0.0}}, "structure": {"cell": {"a": 6.546, "c": 5.494}, "sites": [["Sc", "2a", 0, 0, 0], ["Ti", "4d", 0, 0.5, 0.25], ["Ga", "8h", 0.3017, 0.3017, 0]], "relaxed_in": "r²SCAN", "starting_structure": "a calculated one from the Materials Project"}, "ground_state": {"method": "r²SCAN", "program": "dft", "energy_above_hull_meV_per_atom": 0, "magnetic_order": "antiferromagnetic"}, "notes_on_the_results": {"notes": ["The path also needs 1 other kind of hop, with a lower saddle, which this calculation left to the potential. Only hops between Ga's own sites were tried, though in an alloy a path through another element's may be lower.", "The supercell's net moment is 0.0 μB with the vacancy at rest, and 0.0 at the saddle. Each was started from one pattern of spins, and other states of the spins or orbitals, which weren't searched, could shift the barrier.", "On the potential's vacancy and saddle, r²SCAN found forces of 0.05 eV/Å (rms). Relaxing them in r²SCAN moved atoms by up to 0.06 Å. That took 1 step for the vacancy and 1 step for the saddle.", "Of 4 candidate hops, the potential has a finished band for 2. With no correction for the cell's size, it has the limiting hop's top at 0.65 eV. The lowest hop that this calculation left to the potential is one of 2.60 Å along a, with its top at 0.36 eV. Those with no finished band include one of 3.67 Å along ⟨110⟩, whose roughly relaxed middle lies at 2.16 eV.", "The easiest path takes 0.81 eV, by a calculation that rests partly on structures which only the potential relaxed.", "In the supercell the potential has 0.65 eV for the saddle that limits its own easiest path, and on the same structures, with no atom moved, a second potential, MACE-MPA-0, has 0.52 eV."]}, "run_times": {"this_property": ["The learned potential PET-OMat, relaxations and nudged elastic bands for a vacancy's hops, then single points of the smaller cell in MACE-MPA-0 (55 atoms, at least 2 paths, minima and saddles relaxed again with 223 atoms): 54 s on 16 vCPUs (AMD EPYC).", "The learned potential PET-OMat, finite-difference Hessian to precondition DFT's steps, 2 runs (55 atoms): 33 to 35 s each on 4 vCPUs (AMD EPYC).", "r²SCAN single point, 4 runs (55 atoms, 4×4×4 k-mesh, spin-polarised): 3.2 to 3.5 min each on 16 vCPUs (AMD EPYC), summing to 13 min.", "Together these used 3.9 vCPU-hours."]}}